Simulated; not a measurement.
{"formula": "SrIn2P2", "space_group": "P6_3/mmc", "property": "large polarons", "method": {"name": "r²SCAN+rVV10, by Fröhlich's model and Feynman's solution of it, from the band masses, the Born charges and the vibrations at Γ, with the response to a field in r²SCAN", "program": "dft", "known_error": "In our tests on six simple semiconductors and halides, the electrons' coupling lay within 20% of the value that follows from measurements in five (listed by Devreese, arXiv:cond-mat/0004497) and was half of it in CuCl (whose measured phonon we took from memory), and holes, edges of d or f bands and compounds of Pb, Bi or Po weren't tested."}, "notes": ["Spin–orbit coupling is left out. Where the edge is made of the p, d or f levels of In, it can change a mass severalfold, and the other values change with the mass.", "Masses are in electron masses, at the polar phonons' energy from each band edge, and α is the Fröhlich coupling. The model leaves out short-range forces, which can trap a carrier whatever its α."], "caution": "Some of these results are doubtful; see the notes after them.", "values": {"electron_frohlich_coupling": 0.23, "electron_polaron_binding_meV": 8.5, "electron_polaron_mass_m_e": 0.11, "hole_frohlich_coupling": 0.334, "hole_polaron_binding_meV": 13, "hole_polaron_mass_m_e": 0.18, "mean_longitudinal_polar_phonon_meV": 37}, "structure": {"cell": {"a": 4.106, "c": 17.854}, "sites": [["Sr", "2a", 0, 0, 0], ["In", "4f", "1/3", "2/3", 0.1722], ["P", "4f", "1/3", "2/3", 0.6087]], "relaxed_in": "r²SCAN+rVV10", "starting_structure": "a measured one from the Crystallography Open Database"}, "ground_state": {"method": "r²SCAN+rVV10", "program": "dft", "energy_above_hull_meV_per_atom": 0, "magnetic_order": "none"}, "notes_on_the_results": {"notes": ["ε∞ is 9.97 and ε₀ is 15.7, and 1/ε∞ − 1/ε₀, as a mean over directions, is 0.0365. The longitudinal polar modes that screen most lie at about 38 meV.", "Electrons, at Γ: the conductivity mass is 0.11, and α uses ⟨√m⟩² = 0.11. Summed over the polar modes, α is 0.23, and with a mean phonon of 37 meV the length √(ħ/2mω) is 31.1 Å. The polaron is bound by 8.5 meV, and its mass is 0.11.", "Holes, at Γ: the conductivity mass is 0.17, and α uses ⟨√m⟩² = 0.23. Summed over the polar modes, α is 0.33, and with a mean phonon of 37 meV the length √(ħ/2mω) is 20.9 Å. The polaron is bound by 12.5 meV, and its mass is 0.18. With the band's anisotropy, the coupling is taken to add to the polaron's mass as α = 0.50 would in a round band. By direction and band, the masses run from about 0.066 to 0.57 or more, so one mass stands for them only roughly.", "With so narrow a calculated gap, ε∞ and a light band's mass can be far off, and the polarons' values with them.", "The remaining notes are on the crystal's structure and ground state.", "Learned potentials relaxed some other structures of this formula and put them higher, and DFT didn't calculate them, so one may still be lower.", "At its size, the gap in r²SCAN+rVV10 is typically 20 to 40% too narrow, by our tests, and can be under half the real one."]}, "run_times": {"this_property": ["r²SCAN+rVV10 finite-difference Γ-point phonons with their ground state (10 atoms, 243 k-points): 1.9 min on 16 vCPUs (AMD EPYC).", "r²SCAN DFPT permittivity and Born charges with their ground state (10 atoms, 243 k-points, 400-point k-mesh for the field's response in a reduced basis): 2.5 min on 16 vCPUs (AMD EPYC).", "r²SCAN+rVV10 single point with band energies (10 atoms, 128 k-points, bands at 42 k-points): 19 s on 4 vCPUs (AMD EPYC).", "Together these used 71 vCPU-minutes."]}}